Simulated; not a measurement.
{"formula": "La2RhIrAl4", "space_group": "Amm2", "property": "electric field gradients and quadrupole couplings", "method": {"name": "r²SCAN", "program": "dft", "known_error": "These runs use's own PAW data, which differ from the ground state's."}, "notes": ["The gradients are for atoms at rest. Vzz is the tensor's principal value of largest size. A coupling is the size of eQVzz/h, for the isotope's tabulated quadrupole moment Q (Stone, IAEA, INDC(NDS)-0833, 2021). A site's number counts its element's sites in the structure's order.", "Spin–orbit coupling is left out, which can move the gradients at and beside Ir. In our tests it moved some heavy elements' by next to nothing, and Bi's in Bi₂Se₃ by over half."], "caution": "Some of these results are doubtful; see the notes after them.", "structure": {"cell": {"a": 7.289, "b": 4.252, "c": 10.746}, "sites": [["La", "2a", 0, 0, 0], ["La", "2b", 0.5, 0, 0.1076], ["Rh", "2a", 0, 0, 0.2639], ["Ir", "2b", 0.5, 0, 0.8382], ["Al", "4c", 0.192, 0, 0.7251], ["Al", "4c", 0.3084, 0, 0.3803]], "relaxed_in": "r²SCAN", "starting_structure": "a calculated one from the Open Quantum Materials Database"}, "values": {"sites": {"La1": {"Vzz_1e21_V_per_m2": 10.8, "asymmetry": 0.44, "isotope": "139La", "quadrupole_coupling_size_MHz": 53.7, "highest_NQR_line_MHz": 11.3}, "La2": {"Vzz_1e21_V_per_m2": 14.2, "asymmetry": 0.82, "isotope": "139La", "quadrupole_coupling_size_MHz": 70.8, "highest_NQR_line_MHz": 14.1}, "Rh": {"Vzz_1e21_V_per_m2": 13.5, "asymmetry": 0.09}, "Ir": {"Vzz_1e21_V_per_m2": 30.5, "asymmetry": 0.35, "Vzz_axis": "along c", "isotope": "191Ir", "quadrupole_coupling_size_MHz": 602, "highest_NQR_line_MHz": 307}, "Al1": {"Vzz_1e21_V_per_m2": 2.72, "asymmetry": 0.24, "isotope": "27Al", "quadrupole_coupling_size_MHz": 9.63, "highest_NQR_line_MHz": 2.86}, "Al2": {"Vzz_1e21_V_per_m2": 2.66, "asymmetry": 0.23, "isotope": "27Al", "quadrupole_coupling_size_MHz": 9.44, "highest_NQR_line_MHz": 2.8}}}, "ground_state": {"method": "r²SCAN", "program": "dft", "energy_above_hull_meV_per_atom": 1, "magnetic_order": "none"}, "notes_on_the_results": {"notes": ["By Löwdin's projections in the DFT code, Ir's d orbitals hold 8.18 electrons, and dxy + dx²−y² − (dxz + dyz)/2 − dz² is −0.01, with z along the axis of Vzz. These counts move charge from anions to cations, so they compare only between sites with like neighbours, and to about 0.03 electron. A positive imbalance makes Vzz more positive, but uneven p orbitals, which aren't counted, often outweigh it.", "The gradient at Ir is less sure than the known error says.", "At La1, La2, Rh, Al1 and Al2, a coarser mesh of k-points may change the gradient by up to a quarter, or by 0.04 × 10²¹ V/m² where it is small.", "Where the asymmetry is near 1, Vzz's sign and axis say little."]}, "run_times": {"this_property": ["r²SCAN single point with electric field gradients (8 atoms, 2,520 k-points): 1.9 min on 4 vCPUs (Intel Xeon).", "r²SCAN single point with electric field gradients on a coarser k-mesh as a check (8 atoms, 1,344 k-points): 49 s on 4 vCPUs (Intel Xeon).", "r²SCAN single point (8 atoms, 540 k-points): 27 s on 4 vCPUs (AMD EPYC).", "Together these used 13 vCPU-minutes."]}}